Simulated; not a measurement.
{"formula": "CrS6F2", "space_group": "C2/m", "property": "dielectric response", "method": {"name": "r²SCAN+rVV10 finite displacements for the vibrations and the Born charges, by forces and Berry phases, and HSE06 perturbation theory for the electronic permittivity, at 0 K, in its magnetic order", "program": "dft", "known_error": "In our tests of this method on magnetic insulators in which HSE06 gave a value, most of them with a U, the electronic permittivity was typically 5% from the measured one (12 crystals, whose mean errors reached 10%), and the static one typically 7% (15, many measured at room temperature, whose mean errors reached 21%), but no tested crystal was made of layers or chains."}, "notes": ["The indices and the reflectance, at normal incidence, hold well below the gap and above the vibrations, and the polarisability is by Clausius and Mossotti's relation. A single permittivity is a mean over directions, and the single index and the reflectance follow from the mean electronic permittivity. The principal indices are listed lowest first, and the birefringence is their spread.", "Tensors have x along a and y in the plane of a and b, and a Born tensor is that of the atom at its site's listed position, with a row for each direction of the field. An element's sites are numbered in the structure's order.", "The listed frequencies are harmonic, at Γ and transverse, with each degenerate set given once, and a negative one is imaginary. Stability away from Γ wasn't calculated.", "The remaining notes are on the crystal's structure and ground state.", "Without a U, the gap in r²SCAN+rVV10 of a compound with moments on an open d shell can be several times too narrow.", "r²SCAN+rVV10 can choose the wrong magnetic order, or give one to a crystal that really has none."], "caution": "Some of these results are doubtful; see the notes after them.", "structure": {"cell": {"a": 9.183, "b": 10.55, "c": 3.444, "beta": 87.29}, "sites": [["Cr", "2a", 0, 0, 0], ["S", "4i", 0.2965, 0, 0.8929], ["S", "8j", 0.1022, 0.3439, 0.8658], ["F", "4h", 0, 0.1114, 0.5]], "relaxed_in": "r²SCAN+rVV10", "starting_structure": "a calculated one from the Alexandria database"}, "values": {"static_permittivity": null, "electronic_permittivity": 4.3, "ionic_permittivity": null, "refractive_index": 2.07, "principal_refractive_indices": [1.936, 2.039, 2.237], "birefringence": 0.301, "reflectance_below_the_gap": 0.122, "electronic_polarisability_Å3_per_formula_unit": 20.8, "static_permittivity_tensor": null, "electronic_permittivity_tensor": [[5.0, 0, 0.05], [0, 4.16, 0], [0.05, 0, 3.75]], "born_charges_e": [{"site": "Cr", "mean": 2.57, "tensor": [[2.12, 0, 0.66], [0, 2.28, 0], [0.16, 0, 3.32]]}, {"site": "S1", "mean": 0.13, "tensor": [[0.29, 0, -0.53], [0, 0.04, 0], [0.05, 0, 0.04]]}, {"site": "S2", "mean": 0.0, "tensor": [[-0.22, 0.29, 0.15], [0.35, 0.15, -0.08], [0.01, 0.14, 0.08]]}, {"site": "F", "mean": -1.42, "tensor": [[-0.91, 0, -0.09], [0, -1.48, 0], [-0.15, 0, -1.87]]}], "infrared_active_frequencies_cm-1": [54, 89, 114, 202, 210, 231, 243, 269, 314, 364, 432, 464], "permittivity_that_each_adds": null, "other_optical_frequencies_cm-1": [-143, 25, 119, 120, 124, 173, 200, 276, 400, 415, 431, 477], "highest_polar_longitudinal_frequency_cm-1": 464}, "ground_state": {"method": "r²SCAN+rVV10", "program": "dft", "energy_above_hull_meV_per_atom": 314, "magnetic_order": "antiferromagnetic"}, "notes_on_the_results": {"notes": ["Those differ slightly, which adds to the error of any difference between the runs, and can by itself fail a check.", "Perturbation theory here doesn't take r²SCAN with spin, so the electronic permittivity is HSE06's, on the same structure. The field's k-mesh was a little too coarse. So HSE06's response is corrected by half of the change that PBEsol+U shows from that mesh to a converged one, since HSE06's electronic permittivity changed by about that share in our tests. Uncorrected, the mean electronic permittivity is 4.22.", "Light that passes straight through the layers has indices of 1.936 and 2.237, which differ by 0.301.", "The static permittivity is too unsure to count as a result. A vibration at Γ is imaginary, at 143i cm⁻¹, so in r²SCAN+rVV10 the crystal would distort, unless zero-point motion or heat holds it. The ions' response holds only at a minimum. Moving the atoms along the vibration at 143i cm⁻¹ would lower the space group to P-1. As calculated, the static permittivity would be 5.07 along b, and from 6.14 to 7.42 in the plane of a and c, with a mean of 6.21.", "The lowest optical vibration's kinetic energy is 99% F, and the highest one's 100% S.", "Where the gap without exact exchange is narrow or closed, as it is here, HSE06's electronic permittivity can be far off.", "The structure's symmetry forbids piezoelectricity.", "For comparison, the crystal was relaxed again and calculated wholly in PBEsol, with a U of 2.8 eV on Cr, without dispersion forces. Its volume there is 2.0% larger. Its gap on the k-mesh is then 1.23 eV. That gives a mean electronic permittivity of 4.89 and a static one of 6.74, with the lowest vibration at 28i cm⁻¹. That relaxation, and any run in PBEsol with phonons or Berry phases, count in this record's times, but not in its values."]}, "run_times": {"this_property": ["r²SCAN+rVV10 finite-difference Γ-point phonons with their ground state (18 atoms, 75 k-points, spin-polarised): 3.2 min on 16 vCPUs (AMD EPYC).", "r²SCAN+rVV10 single point with Berry-phase polarisation, 16 runs (18 atoms, 6×6×6 k-mesh, spin-polarised): 13 to 57 s each on 16 vCPUs (AMD EPYC), summing to 11 min.", "HSE06 single point (18 atoms, 24 k-points, spin-polarised): 23 s on 16 vCPUs (AMD EPYC).", "HSE06 DFPT permittivity and Born charges with their ground state (18 atoms, 24 k-points, spin-polarised): 37 min on 32 vCPUs (AMD EPYC).", "PBEsol+U single point, 6 runs (18 atoms, spin-polarised): from 8 s to 11 s (both of those: 16 k-points, light settings) on 4 vCPUs (AMD EPYC), summing to 57 s.", "PBEsol+U single point (18 atoms, 120 k-points, spin-polarised): 10 s on 16 vCPUs (AMD EPYC).", "PBEsol+U search for the lowest filling of the orbitals, 3 runs (18 atoms, spin-polarised, light settings): from 5 s to 19 s (both of those: 12 k-points) on 4 vCPUs (AMD EPYC), summing to 29 s.", "PBEsol+U single point with band energies, 7 runs (18 atoms, 120 k-points, spin-polarised): from 11 s (bands at 15 k-points) to 22 s (bands at 78 k-points) on 16 vCPUs (AMD EPYC), summing to 99 s.", "PBEsol+U DFPT permittivity and Born charges with their ground state (18 atoms, 24 k-points, spin-polarised): 78 s on 16 vCPUs (AMD EPYC).", "PBEsol+U DFPT permittivity and Born charges with their ground state (18 atoms, 75 k-points, further k-points of its own for the field's response, spin-polarised): 34 s on 16 vCPUs (AMD EPYC).", "PBEsol+U relaxation, 2 runs (18 atoms, spin-polarised): 12 s (120 k-points, 2 steps) and 17 s (30 k-points, 11 steps) on 16 vCPUs (AMD EPYC).", "PBEsol+U DFPT Γ-point phonons, permittivity and Born charges with their ground state (18 atoms, 75 k-points, further k-points of its own for the field's response, spin-polarised): 1.7 min on 16 vCPUs (AMD EPYC).", "Together these used 25 vCPU-hours."]}}